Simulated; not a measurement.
{"formula": "LaAu5S4", "space_group": "P-1", "property": "Mössbauer parameters", "of": {"nucleus": "197Au"}, "method": {"name": "r²SCAN", "program": "dft", "known_error": "Those of linear gold(I) were 11 to 38% too small, and those of square-planar gold(III) up to 1.9 mm/s off, most of all where the measured one is near zero."}, "notes": ["Spin–orbit coupling is left out, which can move the gradients at and beside Au. In our tests it moved some heavy elements' by next to nothing, and Bi's in Bi₂Se₃ by over half.", "The remaining notes are on the crystal's structure and ground state.", "The gap in r²SCAN is typically 20 to 30% too narrow, by our tests.", "With spin–orbit coupling a gap in r²SCAN is usually too narrow, so it needn't be nearer the real one than the gap without."], "structure": {"cell": {"a": 4.51, "b": 7.112, "c": 7.604, "alpha": 74.98, "beta": 88.55, "gamma": 86.12}, "sites": [["La", "1a", 0, 0, 0], ["Au", "1b", 0, 0, 0.5], ["Au", "2i", 0.1697, 0.5159, 0.7952], ["Au", "2i", 0.4412, 0.2674, 0.5114], ["S", "2i", 0.1875, 0.2289, 0.2496], ["S", "2i", 0.4939, 0.2425, 0.8207]], "relaxed_in": "r²SCAN", "starting_structure": "a calculated one from the Alexandria database"}, "values": {"sites": {"Au1": {"isomer_shift_mm_per_s": null, "quadrupole_splitting_mm_per_s": -4.2, "Vzz_1e21_V_per_m2": -39.0, "asymmetry": 0.28, "Vzz_axis": "towards a neighbouring S"}, "Au2": {"isomer_shift_mm_per_s": null, "quadrupole_splitting_mm_per_s": -4.85, "Vzz_1e21_V_per_m2": -45.6, "asymmetry": 0.09, "Vzz_axis": "towards a neighbouring S"}, "Au3": {"isomer_shift_mm_per_s": null, "quadrupole_splitting_mm_per_s": -3.69, "Vzz_1e21_V_per_m2": -33.6, "asymmetry": 0.47, "Vzz_axis": "towards a neighbouring S"}}}, "ground_state": {"method": "r²SCAN", "program": "dft", "energy_above_hull_meV_per_atom": 89, "magnetic_order": "none"}, "notes_on_the_results": {"notes": ["The parameters are for atoms at rest. Velocities are for the γ ray of 77.3 keV. The splitting has the sign of eQVzz, for the ground level's tabulated quadrupole moment Q of +547 mb (Stone, IAEA, INDC(NDS)-0833, 2021). A site's number counts its element's sites in the structure's order.", "At Au1 the isomer shift comes out as +1.74 mm/s.", "At Au2 the isomer shift comes out as +1.85 mm/s.", "At Au3 the isomer shift comes out as +0.06 mm/s.", "By Löwdin's projections in the DFT code, Au1's d orbitals hold 9.68 electrons, and dxy + dx²−y² − (dxz + dyz)/2 − dz² is +0.22, with z along the axis of Vzz; Au2's d orbitals hold 9.67 electrons, and dxy + dx²−y² − (dxz + dyz)/2 − dz² is +0.24, with z along the axis of Vzz; Au3's d orbitals hold 9.72 electrons, and dxy + dx²−y² − (dxz + dyz)/2 − dz² is +0.19, with z along the axis of Vzz. These counts move charge from anions to cations, so they compare only between sites with like neighbours, and to about 0.03 electron. A positive imbalance makes Vzz more positive, but uneven p orbitals, which aren't counted, often outweigh it.", "The isomer shift is against a source in Pt, from the density at the nucleus by a straight line that is fitted to the measured shifts of 12 sites. It misses those by nearly a fifth of their range, so the shift isn't given as a value."]}, "run_times": {"this_property": ["r²SCAN single point with electric field gradients (10 atoms, 180 k-points): 60 s on 4 vCPUs (Intel Xeon).", "r²SCAN single point (10 atoms, 180 k-points): 13 s on 16 vCPUs (AMD EPYC).", "Together these used 7.5 vCPU-minutes."]}}